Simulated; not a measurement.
{"formula": "MnAs2", "space_group": "Pnnm", "property": "electric field gradients and quadrupole couplings", "method": {"name": "r²SCAN", "program": "dft", "known_error": "In our tests on 74 crystals, none a known magnet or with a U, 83 quadrupole couplings lay typically 10% from the measured ones, but small ones can be far off, and in four salts with nearly degenerate d orbitals Fe's Mössbauer splittings were mostly 1.6 to 3 times too large."}, "notes": ["The gradients are for atoms at rest. Vzz is the tensor's principal value of largest size. A coupling is the size of eQVzz/h, for the isotope's tabulated quadrupole moment Q (Stone, IAEA, INDC(NDS)-0833, 2021).", "The remaining notes are on the crystal's structure and ground state.", "r²SCAN can give a metal moments that are too large, or that the real one lacks, and can choose the wrong order.", "r²SCAN's large moments on Mn made several metals' volumes over 5% too large in our tests."], "caution": "Some of these results are doubtful; see the notes after them.", "values": {"sites": {"Mn": {"Vzz_1e21_V_per_m2": 2.13, "asymmetry": 0.99, "isotope": "55Mn", "quadrupole_coupling_size_MHz": 17.0, "highest_NQR_line_MHz": 4.51}, "As": {"Vzz_1e21_V_per_m2": 12.3, "asymmetry": 0.61, "Vzz_axis": "towards a neighbouring As", "isotope": "75As", "quadrupole_coupling_size_MHz": 92.7, "highest_NQR_line_MHz": 49.2}}}, "structure": {"cell": {"a": 5.108, "b": 6.181, "c": 3.516}, "sites": [["Mn", "2a", 0, 0, 0], ["As", "4g", 0.1834, 0.3756, 0]], "relaxed_in": "r²SCAN", "starting_structure": "a calculated one from the Open Quantum Materials Database"}, "ground_state": {"method": "r²SCAN", "program": "dft", "energy_above_hull_meV_per_atom": 21, "magnetic_order": "antiferromagnetic"}, "notes_on_the_results": {"notes": ["By Löwdin's projections, As's p orbital along the axis of Vzz holds 1.03 electrons, and the two across it 1.30 each on average. These counts move charge from anions to cations, so they compare only between sites with like neighbours, and to about 0.03 electron. In our tests such counts followed large changes of a gradient, but not always those of about 10%.", "At Mn, a coarser mesh of k-points may change the gradient by up to a quarter, or by 0.04 × 10²¹ V/m² where it is small.", "The gradients are those of the magnetic state, whose order, uneven filling of the orbitals or slight distortion can give a site a gradient or an asymmetry that the structure's symmetry forbids. Where it makes a site's atoms differ, the largest is given. Vzz runs from −1.11 to +2.13 at Mn. An NQR line leaves out the hyperfine field of that order, which would split it.", "Where the asymmetry is near 1, Vzz's sign and axis say little.", "The remaining notes are on the crystal's structure and ground state.", "The crystal's relaxation moved far from the starting structure.", "In its magnetic order, a distortion strains the crystal by up to 0.3%, which is averaged out in the structure that is given."]}, "run_times": {"this_property": ["r²SCAN single point with electric field gradients, 2 runs (12 atoms, spin-polarised): 49 s (400 k-points) and 2.0 min (864 k-points) on 16 vCPUs (AMD EPYC).", "r²SCAN single point (12 atoms, 480 k-points, spin-polarised): 74 s on 16 vCPUs (AMD EPYC).", "Together these used 65 vCPU-minutes."]}}